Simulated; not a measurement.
{"formula": "EuCu5In", "space_group": "R-3m", "property": "magnetic moments under pressure", "method": {"name": "r²SCAN, from cells of slightly less and more volume with the shape and atoms relaxed, at 0 K", "program": "dft", "known_error": "In our tests of r²SCAN on three strongly magnetic metals, the net moment's fall with pressure was within 12% of the measured one in two of them, but three times too small in YFe₂, and in 29 crystals whose d ln m/d ln V was 1 or more, another meta-GGA found no magnetic order in half, and typically differed by a factor of two in the rest."}, "notes": ["The remaining notes are on the crystal's structure and ground state.", "r²SCAN puts Eu's filled 4f levels too high, which narrows the gap of a compound of divalent Eu or closes it, and its volume can be 5% too small. It also binds trivalent Eu too weakly, by about 0.6 eV for each Eu atom beyond its usual error, in our test against measurement.", "r²SCAN can choose the wrong magnetic order in a metal."], "structure": {"cell": {"a": 5.042, "c": 30.181}, "sites": [["Eu", "3a", 0, 0, 0], ["Eu", "3b", 0, 0, 0.5], ["Cu", "6c", 0, 0, 0.1659], ["Cu", "6c", 0, 0, 0.3012], ["Cu", "18h", 0.1664, 0.8336, 0.901], ["In", "6c", 0, 0, 0.3892]], "relaxed_in": "r²SCAN", "starting_structure": "a measured one from the Crystallography Open Database"}, "values": {"log_moment_slope_with_log_volume": 0.02, "hydrostatic_bulk_modulus_GPa": 96.8}, "ground_state": {"method": "r²SCAN", "program": "dft", "energy_above_hull_meV_per_atom": 6, "magnetic_order": "antiferromagnetic"}, "notes_on_the_results": {"notes": ["With 2% less and more volume (steps of 0.02 in ln V), and the shape and atoms relaxed, in the same magnetic order, the pressure changes by +2.04 and −1.84 GPa, which is a bulk modulus of 96.8 GPa. Each 1% of volume changes a by 0.35% and c by 0.30%.", "The integral of the spin density's size, which is 1.02 μB per atom, changes by −0.05% when squeezed and by +0.05% when stretched, so d ln m/d ln V is 0.02."]}, "run_times": {"this_property": ["r²SCAN relaxation in a fixed cell, 7 runs (56 atoms, 100 k-points, spin-polarised): from 2.8 min (1 step) to 6.3 min (4 steps) on 16 vCPUs, summing to 34 min."]}}